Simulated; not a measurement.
{"formula": "CuSiO3·H2O", "space_group": "R-3", "property": "the elastic constants, and the bulk, shear and Young's moduli", "method": {"name": "small strains, starting from the crystal as relaxed in r²SCAN+D3", "program": "our DFT code", "run_in": "r²SCAN+D3", "as_run": ["Our DFT code strained the relaxed crystal, in r²SCAN+D3."], "in_general": "The cell is strained slightly along each independent direction, its atoms are relaxed, and the elastic constants are read from the stresses, in the ground state's own method and magnetic order. The moduli are Hill's means for a dense polycrystal at 0 K. They say how a perfect crystal gives at first, and nothing of when it yields or breaks. Our DFT code, VASP or ABINIT gives the forces and stresses, and our own scripts fit the constants to them. Outside our DFT code they also relax the atoms, and they correct VASP's stress for its cutoff."}, "notes": ["Our DFT code strained the relaxed crystal, in r²SCAN+D3."], "structure": {"cell": {"a": 14.529, "c": 7.729}, "sites": [["Cu", "18f", 0.0027, 0.4058, 0.4353], ["H", "18f", 0.0276, 0.1521, 0.9553], ["H", "18f", 0.0621, 0.8871, 0.1917], ["Si", "18f", 0.0416, 0.8245, 0.5414], ["O", "18f", 0.0195, 0.7192, 0.4355], ["O", "18f", 0.0449, 0.8629, 0.0723], ["O", "18f", 0.0661, 0.5582, 0.3826], ["O", "18f", 0.0716, 0.1803, 0.4154]], "relaxed_in": "r²SCAN+D3", "starting_structure": "a measured one from the Crystallography Open Database"}, "values": {"bulk_modulus_in_GPa": 101, "shear_modulus_in_GPa": 44, "Young's_modulus_in_GPa": 115}, "notes_on_the_results": {"notes": ["Elastic constants in GPa (atoms relaxed under strains of about 1%, x along a and y in the plane of a and b): C₁₁ = 162, C₁₂ = 76.1, C₁₃ = 63.6, C₃₃ = 177, C₄₄ = 43.7, C₁₄ = 12.0, C₁₅ = 5.6.", "A polycrystal, by Hill's mean: bulk modulus 101 GPa, shear modulus 43.8 GPa, Young's modulus 115 GPa, Poisson's ratio 0.31."]}, "run_times": {"this_calculation": ["Our DFT code, r²SCAN+D3 relaxation in a fixed cell for the elastic constants, 5 runs (96 atoms, 3×3×3 k-mesh, spin-polarised): from 20 s (1 step) to 2.9 min (6 steps) on 16 vCPUs, summing to 9.1 min."]}}